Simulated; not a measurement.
{"formula": "HfCoSb", "space_group": "F-43m", "property": "point defect", "of": {"defect": "Te on Sb's site"}, "method": {"name": "HSE06 supercell at one k-point, with the atoms held where r²SCAN left them after a search in PBEsol, and corrected for its size", "program": "VASP 6.6.1, with our DFT code for the band gap and the permittivities, and pydefect 0.10.1 for the correction"}, "notes": ["Charges from +1 to −1 were calculated, in a supercell of 48 atoms whose images lie 10.4 Å apart. There, at one mean-value k-point, away from Γ, VASP relaxed ten defect structures with PBEsol, and then, with r²SCAN, the best at each charge that the defect held. A relaxation stops, often at its first step in the second functional, once it is predicted to gain under 4 meV more in the first or 8 meV in the second, and that gain is counted. One that runs out of steps may have up to 50 meV left. The size correction (after Kumagai and Oba) uses a static permittivity of 24.", "Only the nearest neighbours are listed, so longer bonds may be left out.", "HSE06 may make the gap of a non-magnetic compound of Co far too wide, as it does pyrite's by over 1 eV, so levels may lie nearer one edge or both than is given.", "The remaining notes are on the crystal's structure and ground state.", "The gap in r²SCAN is typically 20 to 30% too narrow, by our tests."], "caution": "Some of these results are doubtful; see the notes after them.", "structure": {"cell": {"a": 6.028}, "sites": [["Hf", "4a", 0, 0, 0], ["Co", "4c", 0.25, 0.25, 0.25], ["Sb", "4b", 0.5, 0.5, 0.5]], "relaxed_in": "r²SCAN", "starting_structure": "a calculated one from the Open Quantum Materials Database"}, "values": {"host_band_gap_eV": 1.48, "stable_charges": null, "transition_levels": [{"charges": "+1/0", "above_valence_band_eV": null, "below_conduction_band_eV": null}]}, "ground_state": {"method": "r²SCAN", "program": "our DFT code", "energy_above_hull_meV_per_atom": 0, "magnetic_order": "none"}, "notes_on_the_results": {"notes": ["VASP then ran HSE06 on two of the defect's structures and on the perfect cell, with the atoms held. Those are the states that were stable in r²SCAN or might become so, and the hybrid hasn't tested any other charge. The valence-band top is the perfect cell's highest level, moved by r²SCAN's step from its k-point to the true top, and the gap of 1.5 eV is HSE06's by our DFT code. These values leave out spin–orbit coupling, which narrows the ground state's gap by 0.03 eV.", "In a hybrid, at least one of this crystal's defects came out stable throughout the gap with its spin spread over many atoms. So the host's own atoms probably take moments in any cell that has spin, which then lies far too low beside those that were run without it. No charge or level here is settled.", "As the Fermi level rises through the gap, the defect's charge seems to go from +1 to 0. (+1/0) came out shallow: no deeper state of its electron was found, and a hydrogen-like model with a calculated band mass of 1.5 free-electron masses binds it by roughly 0.034 eV. No negative state was found to be stable in the gap.", "Counting from the valence-band top, the study from r²SCAN's energies, in the same gap, has (+1/0) shallow, about 0.034 eV from the conduction-band bottom by a hydrogen-like model.", "At a charge of +1, it has 4 Co at 2.58 Å and 6 Hf at 3.04 Å, where Sb had 4 Co at 2.61 Å and 6 Hf at 3.01 Å.", "In HSE06 some of the charge is in a band at a charge of 0, so that state is left out.", "This method can miss carriers that trap themselves on low-spin Co in its oxides, so it may miss one on Co here, and a shallow level may in truth be deep. At a charge of −1 the extra electrons spread widely from each of the search's usual starting structures that settled in PBEsol, whose conduction band lies too low. So four distorted starting structures were relaxed again at a k-point where that band lies 0.32 eV higher. None gave a settled structure with those electrons localised in the gap. A DX centre isn't ruled out.", "These further numbers aren't settled. A state at a charge of 0 isn't counted, since some of the charge is in a band. If it is counted, then by HSE06's own states, at +1 and 0, (+1/0) lies 0.00 eV inside the conduction band. The energy of so spread an electron depends on the cell. At its one k-point, the perfect crystal's lowest empty level lies 0.35 eV above the conduction-band bottom, and the electron gains up to 0.15 eV by exchange with itself."], "on_the_method": {"known_error": "Twenty donors' levels were 0.13 eV from measured ones on average, but the eight deeper than 0.1 eV were 0.3 off and the worst 1.2."}}, "run_times": {"this_property": ["Our DFT code, r²SCAN single point (3 atoms, 6×6×6 k-mesh): 4 s on 4 vCPUs (Intel Xeon).", "Our DFT code, HSE06 single point with band energies (3 atoms, 7×7×7 k-mesh, bands at 4 k-points): 31 s on 16 vCPUs (Intel Xeon).", "Our DFT code, r²SCAN single point with band energies (3 atoms, 7×7×7 k-mesh, bands at 4 k-points): 3 s on 4 vCPUs (Intel Xeon).", "Our DFT code, r²SCAN DFPT Γ-point phonons, permittivity and Born charges with their ground state (3 atoms, 7×7×7 k-mesh, further k-points of its own for the field's response): 13 s on 4 vCPUs (AMD EPYC).", "pydefect, finite-size charge corrections, 10 runs: 1 to 3 s each on 4 vCPUs, summing to 20 s.", "Its runs, timed or not, include those on the perfect crystal, and the semilocal search for the defect's structures."]}}